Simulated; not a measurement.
{"formula": "Na2ZnMnO4", "space_group": "P2/m", "property": "orbital make-up of the electronic states", "method": {"name": "r²SCAN+U (U = 1.7 eV on Mn), with Löwdin's projections of the states", "program": "our DFT code", "known_error": "In our tests on eleven compounds of Cr to Ni, VASP's U, which acts on other orbitals than our DFT code's, gave the d states 1 to 9 points more of the valence edge, in one made the lowest empty state another band's, and moved the d states' centre up by up to 0.4 eV and the anion's p down by up to 0.6 in the five where those were compared, while another choice of orbitals often changes a share by 10 to 60% of itself."}, "notes": ["Our DFT code projects the states on free atoms' orbitals, made orthogonal by Löwdin's method, and our own script averages over energy, so counts and shares are approximate.", "A shell's centre is the mean energy of the middle 80% of its filled states, over all its element's atoms, and its marks are the means around their 10% and 90% points. Its count includes its share of the bonds, so a formally empty shell has one too.", "What a shell has below the lowest energy that is counted, as in the 2s bands of N, O and F, is left out, so its count can be short.", "In our tests against measurement (in arXiv:1505.05245 and arXiv:2007.11150), r²SCAN put the d states of Zn and Cd 1.6 to 3.2 eV too high.", "Energies are from the valence-band top, and states are counted down to −12 eV, or −17 for Zn 3d. A shell may have gaps between its marks, so its centre is a mean and needn't be a level. Weight in a distant band can pull a mark far out, and the centre too.", "The U lowers the filled states of the shell that it acts on and raises the empty ones, so these figures depend on its size.", "The shares of the highest filled and the lowest empty state are means over any states that are degenerate with them. Those within 0.3 eV can differ, since a flatter band nearby can outweigh that state.", "The rest of the states lies in shells that aren't named, such as most elements' outer s, or in no orbital, as between the atoms. Most metals' empty p shells aren't projected on, so their neighbours' counts and shares take in part of that weight.", "The remaining notes are on the crystal's structure and ground state.", "In our tests on oxides, the gap in r²SCAN with a U missed measured ones by 0.5 eV on average, and was about as often too wide as too narrow.", "r²SCAN+U can choose the wrong magnetic order, or give one to a crystal that really has none."], "values": {"filled_shells": {"Zn 3d": {"electrons_per_atom": 9.9, "centre_eV": -4.79, "lower_mark_eV": -5.7, "upper_mark_eV": -2.5}, "Mn 3d": {"electrons_per_atom": 4.8, "centre_eV": -4.72, "lower_mark_eV": -6.6, "upper_mark_eV": -2.4}, "O 2p": {"electrons_per_atom": 5.2, "centre_eV": -3.3, "lower_mark_eV": -5.8, "upper_mark_eV": -1.0}}, "shares_within_0.3_eV_of_the_valence_band_top_percent": {"O 2p": 79, "Zn 3d": 16, "Mn 3d": 4, "the rest": 1}, "shares_within_0.3_eV_of_the_conduction_band_bottom_percent": {"Mn 3d": 53, "O 2p": 39, "the rest": 8}, "shares_of_the_highest_filled_state_percent": {"O 2p": 81, "Zn 3d": 15, "Mn 3d": 3, "the rest": 1}, "shares_of_the_lowest_empty_state_percent": {"Mn 3d": 54, "O 2p": 34, "the rest": 11}}, "structure": {"cell": {"a": 5.282, "b": 2.959, "c": 5.562, "beta": 108.98}, "sites": [["Na", "1a", 0, 0, 0], ["Na", "1e", 0.5, 0.5, 0], ["Zn", "1f", 0, 0.5, 0.5], ["Mn", "1g", 0.5, 0, 0.5], ["O", "2m", 0.2593, 0, 0.6949], ["O", "2n", 0.2923, 0.5, 0.2989]], "relaxed_in": "r²SCAN+U (U = 1.7 eV on Mn)", "starting_structure": "a calculated one from the Alexandria database"}, "ground_state": {"method": "r²SCAN+U", "program": "our DFT code", "energy_above_hull_meV_per_atom": 26, "magnetic_order": "antiferromagnetic"}, "run_times": {"this_property": ["Our DFT code, r²SCAN+U single point with density of states (16 atoms, 200 k-points, 1,197-point k-mesh for the density of states, spin-polarised): 1.7 min on 16 vCPUs (Intel Xeon)."]}}